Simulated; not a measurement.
{"formula": "FeAs4", "space_group": "C222_1", "property": "point defect", "of": {"defect": "Ge on As's site", "site": ["As", "8c", 0.2189, 0.4772, 0.7022]}, "method": {"name": "DD-RSH-CAM supercell at one k-point, with the atoms held where r²SCAN left them after a search in PBEsol, and corrected for its size", "program": "VASP 6.6.1, with our DFT code for the band gap and the permittivities, and pydefect 0.10.1 for the correction", "known_error": "Four deep acceptors' levels were 0.4 to 1.2 eV deeper than measured."}, "notes": ["Charges from +1 to −1 were calculated, in a supercell of 60 atoms whose images lie 11.0 Å apart. There, at one mean-value k-point, away from Γ, VASP relaxed nine defect structures with PBEsol, and then, with r²SCAN, the best at each charge that the defect held. A relaxation stops, often at its first step in the second functional, once it is predicted to gain under 4 meV more in the first or 8 meV in the second, and that gain is counted. One that runs out of steps may have up to 50 meV left. The size correction (after Kumagai and Oba) uses a static permittivity of 28 to 33 by axis. Of two sites it is on the one that is lowest at a charge of −1, by 0.23 eV in PBEsol. Its other charges were started only there, and on another site its levels may differ.", "The remaining notes are on the crystal's structure and ground state.", "r²SCAN puts the magnetic metals Cr, Fe and Co too low in energy beside many of their compounds, so one that has been made can seem unstable, most of all where that element is among its competing phases."], "caution": "Some of these results are doubtful; see the notes after them.", "values": {"stable_charges": null, "transition_levels": null}, "structure": {"cell": {"a": 5.389, "b": 10.97, "c": 5.931}, "sites": [["Fe", "4b", 0, 0.1787, 0.25], ["As", "8c", 0.1815, 0.1881, 0.6242], ["As", "8c", 0.2189, 0.4772, 0.7022]], "relaxed_in": "r²SCAN", "starting_structure": "a calculated one from the Alexandria database"}, "ground_state": {"method": "r²SCAN", "program": "our DFT code", "energy_above_hull_meV_per_atom": 30, "magnetic_order": "none"}, "notes_on_the_results": {"notes": ["VASP then ran DD-RSH-CAM on two of the defect's structures and on the perfect cell, with the atoms held. Those are the states that were stable in r²SCAN or might become so, and the hybrid hasn't tested any other charge. The valence-band top is the perfect cell's highest level, moved by r²SCAN's step from its k-point to the true top, and the gap of 1.1 eV is DD-RSH-CAM's by our DFT code. DD-RSH-CAM's share of exact exchange falls from 100% at short range to 4% at long range, which is the inverse of the crystal's electronic permittivity, and is half way between at 0.4 Å. Where a band edge is made of d levels whose shell isn't full, DD-RSH-CAM's gap can be far too wide: by 1 to 3 eV in the monoxides from MnO to NiO (Liu et al., 2020, J. Phys.: Condens. Matter 32, 015502). In our tests it is 0.7 eV too wide in TiO₂, whose shell is empty, and in LiCoO₂, whose cobalt has no moment, it is 6.5 eV where HSE06 gives 4.2.", "Its levels in DD-RSH-CAM aren't settled, since not every run finished soundly.", "Counting from the valence-band top, the study from r²SCAN's energies, in HSE06's gap of 1.5 eV, has (0/−1) shallow, about 0.016 eV from the valence-band top by a hydrogen-like model.", "These further numbers aren't settled. DD-RSH-CAM has only a state at a charge of −1, and so no level.", "The remaining notes are on the crystal's structure and ground state.", "Another structure of this formula, one built by analogy with a form of FeP₄, in space group C2/c, lies 13 meV per atom below the crystal.", "At its size, the gap in r²SCAN is typically 20 to 40% too narrow, by our tests, and can be under half the real one."]}, "run_times": {"this_property": ["Our DFT code, r²SCAN DFPT permittivity and Born charges with their ground state (10 atoms, 240 k-points, further k-points of its own for the field's response): 88 s on 16 vCPUs (Intel Xeon).", "Our DFT code, RPA@r²SCAN dielectric matrix at one q-point with its ground state (10 atoms, 4 k-points, 731 empty bands, 150 eV screening cutoff): 20 s on 16 vCPUs (Intel Xeon).", "Our DFT code, DD-RSH-CAM single point (10 atoms, 90 k-points): 2.1 min on 16 vCPUs (Intel Xeon).", "Our DFT code, DD-RSH-CAM's screened stand-in single point with band energies (10 atoms, 90 k-points, bands at 10 k-points): 5.3 min on 16 vCPUs (Intel Xeon).", "Our DFT code, r²SCAN single point (10 atoms, 72 k-points): 19 s on 4 vCPUs (Intel Xeon).", "Our DFT code, HSE06 single point with band energies (10 atoms, 90 k-points, bands at 10 k-points): 3.8 min on 16 vCPUs (Intel Xeon).", "Our DFT code, r²SCAN single point with band energies (10 atoms, 135 k-points, bands at 4 k-points): 19 s on 4 vCPUs (Intel Xeon).", "Our DFT code, r²SCAN DFPT Γ-point phonons, permittivity and Born charges with their ground state (10 atoms, 240 k-points, further k-points of its own for the field's response): 72 s on 16 vCPUs (Intel Xeon).", "pydefect, finite-size charge corrections, 9 runs: 2 to 3 s each on 4 vCPUs (AMD EPYC), summing to 19 s.", "Its runs, timed or not, include those on the perfect crystal, and the semilocal search for the defect's structures."]}}